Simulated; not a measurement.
{"formula": "RbCdRuBr6", "space_group": "C2", "property": "electric field gradients and quadrupole couplings", "method": {"name": "r²SCAN+rVV10", "program": "dft", "known_error": "In our tests on 74 crystals, none a known magnet or with a U, 83 quadrupole couplings lay typically 10% from the measured ones, but small ones can be far off, and in four salts with nearly degenerate d orbitals Fe's Mössbauer splittings were mostly 1.6 to 3 times too large."}, "notes": ["The gradients are for atoms at rest. Vzz is the tensor's principal value of largest size. A coupling is the size of eQVzz/h, for the isotope's tabulated quadrupole moment Q (Stone, IAEA, INDC(NDS)-0833, 2021). A site's number counts its element's sites in the structure's order.", "The gradients are those of the magnetic state, whose order, uneven filling of the orbitals or slight distortion can give a site a gradient or an asymmetry that the structure's symmetry forbids. Where it makes a site's atoms differ, the largest is given. An NQR line leaves out the hyperfine field of that order, which would split it.", "The remaining notes are on the crystal's structure and ground state.", "Without a U, the gap in r²SCAN+rVV10 of a compound with moments on an open d shell can be several times too narrow.", "r²SCAN+rVV10 can choose the wrong magnetic order, or give one to a crystal that really has none."], "caution": "Some of these results are doubtful; see the notes after them.", "values": {"sites": {"Rb1": {"Vzz_1e21_V_per_m2": -2.6, "asymmetry": 0.9, "isotope": "87Rb", "quadrupole_coupling_size_MHz": 8.38, "highest_NQR_line_MHz": 4.72}, "Rb2": {"Vzz_1e21_V_per_m2": -1.97, "asymmetry": 0.18, "isotope": "87Rb", "quadrupole_coupling_size_MHz": 6.37, "highest_NQR_line_MHz": 3.2}, "Cd": {"Vzz_1e21_V_per_m2": 3.02, "asymmetry": 0.83}, "Ru": {"Vzz_1e21_V_per_m2": 16.5, "asymmetry": 0.22, "isotope": "101Ru", "quadrupole_coupling_size_MHz": 183, "highest_NQR_line_MHz": 54.5}, "Br1": {"Vzz_1e21_V_per_m2": 28.1, "asymmetry": 0.6, "Vzz_axis": "towards a neighbouring Ru", "isotope": "79Br", "quadrupole_coupling_size_MHz": 210, "highest_NQR_line_MHz": 111}, "Br2": {"Vzz_1e21_V_per_m2": 26.2, "asymmetry": 0.64, "Vzz_axis": "towards a neighbouring Ru", "isotope": "79Br", "quadrupole_coupling_size_MHz": 195, "highest_NQR_line_MHz": 104}, "Br3": {"Vzz_1e21_V_per_m2": 28.6, "asymmetry": 0.84, "Vzz_axis": "towards a neighbouring Ru", "isotope": "79Br", "quadrupole_coupling_size_MHz": 214, "highest_NQR_line_MHz": 119}, "Br4": {"Vzz_1e21_V_per_m2": 29.0, "asymmetry": 0.6, "Vzz_axis": "towards a neighbouring Ru", "isotope": "79Br", "quadrupole_coupling_size_MHz": 217, "highest_NQR_line_MHz": 115}, "Br5": {"Vzz_1e21_V_per_m2": 29.3, "asymmetry": 0.88, "Vzz_axis": "towards a neighbouring Ru", "isotope": "79Br", "quadrupole_coupling_size_MHz": 219, "highest_NQR_line_MHz": 123}, "Br6": {"Vzz_1e21_V_per_m2": 27.1, "asymmetry": 0.91, "Vzz_axis": "towards a neighbouring Ru", "isotope": "79Br", "quadrupole_coupling_size_MHz": 203, "highest_NQR_line_MHz": 115}}}, "structure": {"cell": {"a": 15.837, "b": 11.573, "c": 7.03, "beta": 113.97}, "sites": [["Rb", "2a", 0, 0, 0], ["Rb", "2b", 0, 0.4253, 0.5], ["Cd", "4c", 0.2434, 0.7881, 0.6983], ["Ru", "4c", 0.2462, 0.1281, 0.7838], ["Br", "4c", 0.1391, 0.253, 0.8816], ["Br", "4c", 0.1399, 0.152, 0.4076], ["Br", "4c", 0.1492, 0.9594, 0.7942], ["Br", "4c", 0.1499, 0.4867, 0.2854], ["Br", "4c", 0.1499, 0.626, 0.8312], ["Br", "4c", 0.158, 0.7898, 0.27]], "relaxed_in": "r²SCAN+rVV10", "starting_structure": "a calculated one from the Alexandria database"}, "ground_state": {"method": "r²SCAN+rVV10", "program": "dft", "energy_above_hull_meV_per_atom": 60, "magnetic_order": "ferromagnetic", "kind_of_order_is_decided_in_this_method": false}, "notes_on_the_results": {"notes": ["By Löwdin's projections, Br3's p orbital along the axis of Vzz holds 1.63 electrons, and the two across it 1.91 each on average; Br4's p orbital along the axis of Vzz holds 1.64 electrons, and the two across it 1.91 each on average; Br5's p orbital along the axis of Vzz holds 1.64 electrons, and the two across it 1.91 each on average. These counts move charge from anions to cations, so they compare only between sites with like neighbours, and to about 0.03 electron. In our tests such counts followed large changes of a gradient, but not always those of about 10%.", "Where the asymmetry is near 1, Vzz's sign and axis say little.", "The remaining notes are on the crystal's structure and ground state.", "The crystal's relaxation began in space group P312 with 9 atoms in the primitive cell, and didn't keep that symmetry.", "The ground state leaves out spin–orbit coupling, which is strong on Ru, and can change or remove the moments, and with them the order and any gap."]}, "run_times": {"this_property": ["r²SCAN+rVV10 single point with electric field gradients (36 atoms, 48 k-points, spin-polarised): 9.2 min on 16 vCPUs (Intel Xeon).", "r²SCAN+rVV10 single point (36 atoms, 48 k-points, spin-polarised): 7.5 min on 16 vCPUs (Intel Xeon).", "Together these used 4.5 vCPU-hours."]}}